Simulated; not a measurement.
{"formula": "TaV2S6", "space_group": "P-1", "property": "magnetic ground state among collinear orders", "method": {"name": "r²SCAN+rVV10", "program": "dft", "known_error": "On metals of V to Ni other than oxides and halides in our tests, it told rightly whether a magnet has a net moment or is an antiferromagnet in 82 of 96, made strong magnets' net moments 14% too large on average, and gave moments to 13 of 22 that have no magnetic order. Its competing phases and elements may have used any of our builds. Put on one zero, their energies agreed within 0.13 meV per atom in nine of ten, but about one magnetic run in fifty ended in another state."}, "notes": ["The moments are spins alone, and a site's is that within a sphere whose radius is about 0.4 of its atom's shortest bond.", "A label such as V2 counts that element's sites, in the structure's order.", "The values with spin–orbit coupling rest on a further run, with no atom moved and the spins started along c. All the others leave it out.", "The polarisation is averaged over about 0.1 eV.", "Moments that are too large can reverse the polarisation's sign, as they do in iron.", "In our tests, without rVV10, r²SCAN made most magnetic metals' net moments too large, a few by over half. A weak moment can be several times too large, and even a large one may not be real.", "Without a U, r²SCAN+rVV10 can turn an insulating sulfide or selenide with moments into a metal, as r²SCAN did GaV₄S₈ in our tests, though most such metals had no gap in HSE06 either."], "caution": "Some of these results are doubtful; see the notes after them.", "values": {"magnetic_order": "ferromagnetic", "kind_of_order_is_decided_in_this_method": false, "net_moment_μB_per_formula_unit": 2.88, "magnetisation_T": 0.19, "site_moments_μB": {"Ta": 0.03, "V2": 1.32, "V1": 1.2, "S4": -0.05, "S5": -0.08, "S3": -0.08}, "spin_polarisation_at_fermi_level_percent": 55, "with_spin_orbit": {"sizes_of_spin_moments_μB": {"V": {"from": 1.19, "to": 1.32}}, "net_spin_moment_μB_per_formula_unit": 2.86}, "without_it_on_the_same_k_points": {"sizes_of_spin_moments_μB": {"V": {"from": 1.19, "to": 1.32}}, "net_spin_moment_μB_per_formula_unit": 2.86}, "list_of_orders_from_another_structure_or_filling": [{"order": "parallel spins", "energy_meV_per_magnetic_atom": 0}, {"order": "spins opposed in none of the V–V pairs at 3.10 Å, all at 6.06 Å and none at 6.22 Å", "energy_meV_per_magnetic_atom": 0.3}, {"order": "spins opposed in none of the V–V pairs at 3.10 Å, none at 6.06 Å and all at 6.22 Å", "energy_meV_per_magnetic_atom": 0.4}, {"order": "spins opposed in none of the V–V pairs at 3.10 Å, all at 6.06 Å and all at 6.22 Å", "energy_meV_per_magnetic_atom": 1.2}, {"order": "spins opposed in all of the V–V pairs at 3.10 Å, all at 6.06 Å and none at 6.22 Å", "energy_meV_per_magnetic_atom": 101}]}, "structure": {"cell": {"a": 6.708, "b": 7.085, "c": 7.888, "alpha": 72.43, "beta": 77.63, "gamma": 89.99}, "sites": [["Ta", "2i", 0.2433, 0.471, 0.0219], ["V", "2i", 0.1079, 0.8513, 0.6406], ["V", "2i", 0.4293, 0.1522, 0.35], ["S", "2i", 0.0103, 0.7521, 0.9894], ["S", "2i", 0.1647, 0.3992, 0.34], ["S", "2i", 0.1666, 0.926, 0.3361], ["S", "2i", 0.3317, 0.5938, 0.6737], ["S", "2i", 0.3348, 0.0866, 0.664], ["S", "2i", 0.495, 0.7517, 0.9908]], "relaxed_in": "r²SCAN+rVV10", "starting_structure": "a calculated one from the Alexandria database"}, "ground_state": {"method": "r²SCAN+rVV10", "program": "dft", "energy_above_hull_meV_per_atom": 13}, "notes_on_the_results": {"notes": ["By their coarse meshes of k-points, the list's energies can be several meV off.", "The runs in the list of orders had another structure, spin state or filling of the orbitals than the ground state, so their energies don't measure the coupling of its spins.", "The crystal's relaxation began in space group C2/m with 9 atoms in the primitive cell, and didn't keep that symmetry.", "The magnetic order is undecided, since an order that lay near or below parallel spins in rougher runs has no final run on this structure. The values are for the lowest that has one.", "This is the lowest state found from 19 collinear starts. The list's distances and energies, per V, are from rougher runs with fewer k-points, on the structure to which parallel spins first relaxed. With the two compared states relaxed and with the full k-points, the best other state of short period lies 41 meV per V higher. An order that turns over less often, as with two layers up and two down, or unevenly, as with one spin in four, lies closer to parallel spins, at +30 meV per V with the full k-points, but isn't counted as the best other state. The list leaves out further states, from +30 up.", "Parallel spins gain 40 meV per V by a distortion that changes the crystal's symmetry, to which an opposed order led.", "Another order, which lay 0.3 meV per V above parallel spins in the rougher runs, has no final run on this state's structure. So their lead may be smaller.", "It isn't a half-metal: the minority spin has a gap of 0.16 eV, but the Fermi level lies 0.30 eV above it."]}}